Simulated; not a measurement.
{"formula": "CaAl2I8", "space_group": "C2/m", "property": "electric field gradients and quadrupole couplings", "method": {"name": "r²SCAN+rVV10", "program": "dft", "known_error": "In our tests on 74 crystals, 83 quadrupole couplings of various elements lay typically 10% from the measured ones, and within 25% four times in five, though small ones can be far off."}, "notes": ["The gradients are for atoms at rest. Vzz is the tensor's principal value of largest size. A coupling is the size of eQVzz/h, for the isotope's tabulated quadrupole moment Q (Stone, IAEA, INDC(NDS)-0833, 2021). A site's number counts its element's sites in the structure's order.", "Spin–orbit coupling is left out, which can move the gradients at and beside I. In our tests it moved some heavy elements' by next to nothing, and Bi's in Bi₂Se₃ by over half.", "The remaining notes are on the crystal's structure and ground state.", "The crystal lies 10 meV per atom above another structure of this formula, one built by analogy with a form of CdAl₂Cl₈, in space group Pc.", "The gap of a halide in r²SCAN+rVV10 is typically 25 to 35% too narrow, by our tests.", "With spin–orbit coupling a gap in r²SCAN+rVV10 is usually too narrow, so it needn't be nearer the real one than the gap without."], "caution": "The crystal's structure or ground state is in some doubt; see the notes after the results.", "values": {"sites": {"Ca": {"Vzz_1e21_V_per_m2": -0.7, "asymmetry": 0.64, "isotope": "43Ca", "quadrupole_coupling_size_MHz": 0.688, "highest_NQR_line_MHz": 0.141}, "Al": {"Vzz_1e21_V_per_m2": -1.02, "asymmetry": 0.37, "isotope": "27Al", "quadrupole_coupling_size_MHz": 3.62, "highest_NQR_line_MHz": 1.06}, "I1": {"Vzz_1e21_V_per_m2": 45.6, "asymmetry": 0.31, "Vzz_axis": "along c (towards a neighbouring Al)", "isotope": "127I", "quadrupole_coupling_size_MHz": 758, "highest_NQR_line_MHz": 223}, "I2": {"Vzz_1e21_V_per_m2": 52.0, "asymmetry": 0.01, "Vzz_axis": "towards a neighbouring Al", "isotope": "127I", "quadrupole_coupling_size_MHz": 864, "highest_NQR_line_MHz": 259}, "I3": {"Vzz_1e21_V_per_m2": 41.3, "asymmetry": 0.53, "Vzz_axis": "towards a neighbouring Al", "isotope": "127I", "quadrupole_coupling_size_MHz": 688, "highest_NQR_line_MHz": 197}}}, "structure": {"cell": {"a": 14.985, "b": 8.747, "c": 7.03, "beta": 93.5}, "sites": [["Ca", "2a", 0, 0, 0], ["Al", "4i", 0.1771, 0, 0.6258], ["I", "4i", 0.1782, 0, 0.2616], ["I", "4i", 0.3364, 0, 0.7557], ["I", "8j", 0.0908, 0.2345, 0.741]], "relaxed_in": "r²SCAN+rVV10", "starting_structure": "a calculated one from the Open Quantum Materials Database"}, "ground_state": {"method": "r²SCAN+rVV10", "program": "dft", "energy_above_hull_meV_per_atom": 10, "magnetic_order": "none"}, "notes_on_the_results": {"notes": ["By Löwdin's projections, I1's p orbital along the axis of Vzz holds 1.53 electrons, and the two across it 1.87 each on average; I2's p orbital along the axis of Vzz holds 1.52 electrons, and the two across it 1.90 each on average; I3's p orbital along the axis of Vzz holds 1.55 electrons, and the two across it 1.85 each on average. These counts move charge from anions to cations, so they compare only between sites with like neighbours, and to about 0.03 electron. In our tests such counts followed large changes of a gradient, but not always those of about 10%.", "The remaining notes are on the crystal's structure and ground state.", "The crystal's relaxation moved far from the starting structure."]}, "run_times": {"this_property": ["r²SCAN+rVV10 single point with electric field gradients (11 atoms, 90 k-points): 12 s on 16 vCPUs (Intel Xeon).", "r²SCAN+rVV10 single point (11 atoms, 90 k-points): 24 s on 16 vCPUs (Intel Xeon).", "Together these used 9.6 vCPU-minutes."]}}